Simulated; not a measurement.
{"formula": "Rb4PdSbCl12", "space_group": "P4/mmm", "property": "Mössbauer parameters", "of": {"nucleus": "121Sb"}, "method": {"name": "r²SCAN+rVV10", "program": "dft", "known_error": "In our tests its isomer shifts missed 16 measured ones by 0.5 mm/s on average, and its quadrupole couplings missed 83 measured ones of various elements, three of them Sb's, by 10% in the median."}, "notes": ["The parameters are for atoms at rest. Velocities are for the γ ray of 37.13 keV. The coupling is eQVzz, for the ground level's tabulated quadrupole moment Q of −543 mb (Stone, IAEA, INDC(NDS)-0833, 2021).", "The hyperfine field rests on the calculated magnetic order, leaves out its orbital and dipolar parts, and isn't given as a value. At Sb in Pd₂MnSb it was 15% too large (Phys. Rev. C 13, OSTI 7362589).", "The isomer shift is against InSb, from the density at the nucleus by a straight line that is fitted to the measured shifts of 16 sites. In our tests that line put InSb itself at +0.47 mm/s, and not at zero. How well it ranks similar crystals hasn't been tested.", "Spin–orbit coupling is left out, which can move the gradients at and beside Sb. In our tests it moved some heavy elements' by next to nothing, and Bi's in Bi₂Se₃ by over half.", "The gradients are those of the magnetic state, whose order, uneven filling of the orbitals or slight distortion can give a site a gradient or an asymmetry that the structure's symmetry forbids.", "The remaining notes are on the crystal's structure and ground state.", "Without a U, r²SCAN+rVV10 can turn an insulating oxide or halide with moments into a metal.", "r²SCAN+rVV10 can give a metal moments that are too large, or that the real one lacks, and can choose the wrong order."], "values": {"sites": {"Sb": {"isomer_shift_mm_per_s": -2.89, "quadrupole_coupling_mm_per_s": -0.48, "Vzz_1e21_V_per_m2": 1.08, "asymmetry": 0, "Vzz_axis": "along c (towards a neighbouring Cl)", "contact_hyperfine_field_T": null}}}, "structure": {"cell": {"a": 7.001, "c": 9.948}, "sites": [["Rb", "4i", 0, 0.5, 0.2405], ["Pd", "1a", 0, 0, 0], ["Sb", "1d", 0.5, 0.5, 0.5], ["Cl", "2g", 0, 0, 0.234], ["Cl", "2h", 0.5, 0.5, 0.2488], ["Cl", "4j", 0.2372, 0.2372, 0], ["Cl", "4k", 0.2488, 0.2488, 0.5]], "relaxed_in": "r²SCAN+rVV10", "starting_structure": "a guess, made by putting other elements into another crystal's structure, and relaxing or resizing it with learned potentials"}, "ground_state": {"method": "r²SCAN+rVV10", "program": "dft", "energy_above_hull_meV_per_atom": 0, "magnetic_order": "ferromagnetic"}, "notes_on_the_results": {"notes": ["At Sb the calculation gives a contact hyperfine field of +388.3 T, counted as positive along the crystal's net spin moment.", "By Löwdin's projections, Sb's valence shell holds 1.59 s and 2.11 p electrons, of which the p orbital along the axis of Vzz holds 0.70 electrons, and the two across it 0.70 each on average. These counts move charge from anions to cations, so they compare only between sites with like neighbours, and to about 0.03 electron. In our tests an imbalance of under 0.2 electron followed the gradient poorly. In a few test crystals an s electron was worth about −19 mm/s of shift, and a p electron +1.", "The remaining notes are on the crystal's structure and ground state.", "The ground state's Fermi level lies about 0.5 eV above a gap of about 1.2 eV, with 1 electron between them for every 18 atoms."]}, "run_times": {"this_property": ["r²SCAN+rVV10 single point with electric field gradients, 2 runs (18 atoms, spin-polarised): 67 s (245 k-points) and 83 s (392 k-points) on 16 vCPUs (Intel Xeon).", "r²SCAN+rVV10 single point (18 atoms, 490 k-points, spin-polarised): 3.4 min on 16 vCPUs (Intel Xeon).", "Together these used 94 vCPU-minutes."]}}